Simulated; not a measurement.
{"formula": "Cs2SrV4O12", "space_group": "P4/mmm", "property": "spin–orbit splittings at the band edges", "method": {"name": "r²SCAN with spin–orbit coupling", "program": "dft", "known_error": "In our tests on 11 semiconductors with no atom heavier than tellurium, r²SCAN's split-off energies were typically 5% under the measured ones (in Carrier and Wei, arXiv:cond-mat/0403409), while its gaps are usually too narrow, and its spin splittings have had only one test against measurement (Sakano et al., arXiv:1205.3005)."}, "notes": ["The bands, and so the gap, were made self-consistent with spin–orbit coupling, with no atom moved.", "The crystal has an inversion, which with time reversal keeps every level twofold, so no band's spins are split.", "The remaining notes are on the crystal's structure and ground state.", "In a chromate or an alkali metal's vanadate, the gap in r²SCAN can be too wide, as four were by 15 to 23% in our tests."], "values": {"r²SCAN_gap_without_the_coupling_eV": 3.03, "r²SCAN_gap_with_the_coupling_eV": 3.03, "valence_top_at": "M", "conduction_bottom_at": "M", "valence_spin_splitting_meV": 0, "valence_spin_splitting_coefficient_α_eV_Å": 0, "conduction_spin_splitting_meV": 0, "conduction_spin_splitting_coefficient_α_eV_Å": 0}, "structure": {"cell": {"a": 7.922, "c": 5.612}, "sites": [["Cs", "2e", 0, 0.5, 0.5], ["Sr", "1b", 0, 0, 0.5], ["V", "4j", 0.2773, 0.2773, 0], ["O", "4n", 0.2371, 0.5, 0], ["O", "8r", 0.1938, 0.1938, 0.2402]], "relaxed_in": "r²SCAN", "starting_structure": "a measured one from the Crystallography Open Database"}, "ground_state": {"method": "r²SCAN", "program": "dft", "energy_above_hull_meV_per_atom": 0, "magnetic_order": "none"}, "notes_on_the_results": {"notes": ["Without the coupling, neither edge is a threefold level that lies clear of the other bands, so no split-off energy is given."]}, "run_times": {"this_property": ["r²SCAN+SOC single point with band energies (19 atoms, 24 k-points, with a search for the band edges over many further k-points): 11 s on 16 vCPUs (AMD EPYC)."]}}